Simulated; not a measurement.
{"fragment": "Al(EtCp)(CH3)2", "formula": "AlC9H15", "abbreviations": {"EtCp": "ethylcyclopentadienyl, C7H9"}, "face": "NiAl(110)", "about": "Part of a network of reactions for the thermal atomic layer deposition of NiAl on itself. The slab was cut from the crystal at rev-vdW-DF2's lattice (a = 2.881 Å), and is 6.2 Å thick, with its lowest 50% of atoms held and Al and Ni outermost. In rev-vdW-DF2 it had the lowest surface energy of 8 endings of 5 low-index faces that aren't polar, each in its smallest cell, at chemical potentials midway between those of the film's equilibria with its two neighbouring solids. In rev-vdW-DF2's tests of this slab with Cl, CO and an adatom, a finer k-mesh than the energies' moved an energy of adsorption by up to 0.02 eV (1.2%), a wider cell (where the site was the same) by 0.01 eV (1.1%), and more held layers by 0.04 eV (2.9%), where the percentages are of those energies' mean size.", "method": "Plane-wave PAW DFT. rev-vdW-DF2 made the structures and vibrations, from starts that learned potentials proposed, and r²SCAN+rVV10, optB88-vdW and RPBE are single points on those structures. optB88-vdW is close kin to rev-vdW-DF2, so their agreement shows little, and RPBE has no dispersion, so it binds large fragments too weakly. A star marks what is adsorbed. Each fragment is alone in its cell on a clean face, where a film that grows is crowded and rough. Energies are electronic, with no zero-point energy unless they say so. The slab is Al56Ni56, with its lowest 56 atoms held, in a cell of 1.64 nm² by 25 Å, with a dipole correction. Its k-mesh is 2×2 shifted for structures and 3×3 for energies, which are extrapolated from a Gaussian smearing of 0.2 eV. Each energy had a search for lower electronic states. rev-vdW-DF2's also tested for a magnet, and the other methods have spin only where it found one. Free molecules and solids were relaxed in rev-vdW-DF2 too, in cells and meshes of their own, and each method has one cutoff for them and the slab. Atoms count as bonded within 1.22 times the sum of their covalent radii plus 0.1 Å, and hollows of different stacking aren't told apart. Wavenumbers are with the slab held still, so by the reduced mass the stretch of a bond to one of its atoms is too low, by up to about half where that atom is much the lighter.", "search": "The learned potential PET-MAD relaxed 112 starts, which were made by docking it at random sites. It then tried 96 changes to the lowest. Another learned potential relaxed 144 more starts. DFT relaxed 4 of the proposed structures.", "known_errors": ["Against 9 binding energies of H, O and small molecules on Ru, Rh and Ir, derived from measurements, the mean absolute error was 0.33 eV (29% of the mean size) in rev-vdW-DF2, 0.49 (43%) in r²SCAN+rVV10, 0.33 (29%) in optB88-vdW and 0.29 (25%) in RPBE. In rev-vdW-DF2, all of them were too strong. RPBE's error is mostly that of NH₃ and two alkanes, which it binds too weakly or not at all. In rev-vdW-DF2, 7 differences between them of over 0.2 eV (0.61 on average) were 25% off, and 100% had the right sign. So rev-vdW-DF2 missed our pass mark (0.2 eV and 25%, with differences under 50% off and 85% right in sign). Trends between faces are barely tested. No measured case had a halogen, a precursor or a large ligand, or was on Mo or a compound.", "In all 26 whole reactions that were checked against tabulated enthalpies (of metal halides, carbonyls and RuO₄), all four methods put the way from the gaseous precursor to the film too far uphill, by a mean 1.6 to 1.9 eV a molecule (47% to 57% of the mean size). Their spread doesn't show this error, and how it's shared among the steps is unknown.", "A random 75 early fragments were searched again, about three times as hard and from another seed. In rev-vdW-DF2 that found a state over 0.1 eV lower (3% of a mean formation energy) in 6 of them, by at most 0.8 eV. The larger ones among them had had about 50 to 65 starts on PET-MAD, where later ones have 112."], "first_starts_that_became_something_else_on_PET-MAD": {"Al(EtCp)(CH3)* + CH3*": 6, "Al(cyclo[C(CH2CH3)CH2CHCHCHCH])(CH3)* + H*": 1, "Al(CH3CH2C(CH3)CHCHCHCH)(CH3)*": 1}, "adsorption_energy_eV": {"reaction": "Al(EtCp)(CH3)2(g) → Al(EtCp)(CH3)2*", "rev-vdW-DF2": -1.24, "r²SCAN+rVV10": -1.6, "optB88-vdW": -1.11, "RPBE": 0.82, "range": "2.42 eV, 203% of their mean size (0.49 eV without RPBE)", "signs": "differ, but only by RPBE's"}, "formation_energy_eV": {"reaction": "Al(solid) + 9 CH4(g) → Al(EtCp)(CH3)2* + 10.5 H2(g)", "rev-vdW-DF2": 6.96, "r²SCAN+rVV10": 7.6, "optB88-vdW": 6.89, "RPBE": 10.16, "range": "3.27 eV, 41% of their mean size (0.71 eV without RPBE)", "signs": "agree"}, "desorption": {"about": "Whole, by detailed balance with an ideal gas, assuming that every collision sticks with no barrier, on 15 sites a nm². It may react sooner. The adsorbate's atoms vibrate harmonically on a rigid slab, with imaginary modes and those under 50 cm⁻¹ raised to that, which understates the entropy of what is loosely bound.", "°C": [200, 300, 400], "rev-vdW-DF2_zero_point_change_on_adsorbing_eV": -0.05, "free_energy_of_adsorption_at_10_Pa_eV": {"rev-vdW-DF2": [0.26, 0.58, 0.89], "r²SCAN+rVV10": [-0.1, 0.22, 0.54], "optB88-vdW": [0.4, 0.71, 1.03]}, "log10_rate_constant_per_s": {"rev-vdW-DF2": [6.6, 8.9, 10.4], "r²SCAN+rVV10": [2.8, 5.7, 7.8], "optB88-vdW": [8.0, 10.1, 11.4], "range": [5.2, 4.4, 3.6]}, "unbound_at_this_structure_or_too_weakly_bound_for_a_rate_in": ["RPBE"]}, "in_rev-vdW-DF2": {"bonded": "Al to 2 Al and 2 Ni; C to 1 Ni (×2); C to 1 Al; C to 1 Al and 1 Ni (×2)", "bonds_to_the_slab_Å": {"Al1–Ni(s)": [2.52, 2.78], "Al1–Al(s)": [2.76, 3.07], "C17–Ni(s)": [2.16], "C18–Al(s)": [2.16], "C20–Ni(s)": [2.08], "C22–Ni(s)": [2.15], "C22–Al(s)": [2.44], "C24–Ni(s)": [2.15], "C24–Al(s)": [2.5]}, "own_bonds_Å": {"Al1–C2": 2.0, "Al1–C6": 1.99, "C10–C14": 1.52, "C14–C17": 1.52, "Al1–C18": 2.46, "C17–C18": 1.5, "C18–C20": 1.49, "C20–C22": 1.44, "C17–C24": 1.44, "C22–C24": 1.49}, "bader_charge_e": -0.64, "bader_charges_e": {"Al1": 1.98, "C2": -0.67, "C6": -0.69, "C10": 0.01, "C14": 0.06, "C17": -0.11, "C18": -0.61, "C20": -0.15, "C22": -0.27, "C24": -0.24}, "work_function_eV": {"clean": 4.87, "with_it": 4.34}, "d_band_centre_of_the_bonded_atoms_when_clean_eV": -1.54, "largest_move_of_a_slab_atom_Å": 0.27, "wavenumbers_cm-1": "34 75 86 94 104 112 128 135 142 158 160 179 181 214 222 240 263 298 341 436 536 545 549 567 607 611 623 645 711 734 744 782 799 828 887 930 942 954 980 1031 1034 1054 1099 1157 1164 1170 1184 1244 1265 1304 1321 1353 1359 1381 1388 1395 1406 1420 1431 1440 2874 2887 2893 2896 2901 2901 2970 2976 2976 3003 3011 3014 3054 3066 3082", "poses_and_their_eV_above_it_on_the_structures_mesh": [["Al to 2 Al and 2 Ni; C to 1 Ni (×2); C to 1 Al; C to 1 Al and 1 Ni (×2)", 0.0], ["Al to 2 Al and 2 Ni; C to 1 Ni; C to 1 Al", 0.09], ["Al to 2 Al and 2 Ni; C to 1 Al; C to 1 Ni", 0.1], ["Al to 2 Al and 2 Ni; C to 1 Ni; C to 1 Al", 0.2]], "structure_Å": "Al1 0.00 0.00 2.03; C2 -1.37 -0.90 3.18; H3 -1.73 -1.87 2.81; H4 -2.25 -0.24 3.25; H5 -0.97 -1.03 4.20; C6 0.97 1.37 3.11; H7 1.18 0.96 4.11; H8 0.28 2.23 3.25; H9 1.90 1.77 2.69; C10 5.32 -1.12 3.16; H11 5.71 -0.36 3.85; H12 5.89 -1.04 2.22; H13 5.51 -2.11 3.60; C14 3.83 -0.89 2.92; H15 3.67 0.14 2.53; H16 3.31 -0.90 3.90; C17 3.10 -1.90 2.05; C18 1.60 -1.87 2.10; H19 1.24 -1.44 3.05; C20 1.15 -3.29 1.92; H21 0.23 -3.63 2.38; C22 2.31 -4.14 1.83; H23 2.33 -5.14 2.27; C24 3.52 -3.26 1.89; H25 4.45 -3.64 2.32; Al(s) -1.11 1.96 -0.05; Al(s) 1.28 -1.38 0.02; Ni(s) 1.24 1.11 -0.20; Ni(s) -1.04 -0.50 -0.20; Ni(s) 3.77 -2.22 0.03; Ni(s) 1.25 -4.00 -0.03; Al(s) 3.67 -4.77 -0.09"}, "notes_on_the_results": {"doubts": ["It has a ring that lies on the slab, and holds its Al by only one carbon, so it's well on the way to splitting."]}, "run_times": ["a search for a fragment's poses with the learned potential PET-MAD (137 atoms): 1,351 s on 16 vCPUs (AMD EPYC).", "relaxations with a learned potential, and not DFT (137 atoms): 40 s on one shared H100.", "rev-vdW-DF2 relaxation of a slab, 5 runs (112 to 137 atoms): 39 to 428 s each on 16 vCPUs (AMD EPYC).", "rev-vdW-DF2 single point on a slab, with a search for lower electronic states, 4 runs (112 to 137 atoms): 30 to 525 s each on 16 vCPUs (AMD EPYC).", "r²SCAN+rVV10 single point on a slab, with a search for lower electronic states, 2 runs (112 to 137 atoms): 181 to 271 s each on 16 vCPUs (AMD EPYC).", "optB88-vdW single point on a slab, with a search for lower electronic states, 2 runs (112 to 137 atoms): 49 to 99 s each on 16 vCPUs (AMD EPYC).", "RPBE single point on a slab, with a search for lower electronic states, 2 runs (112 to 137 atoms): 39 to 72 s each on 16 vCPUs (AMD EPYC).", "rev-vdW-DF2 force constants of an adsorbate by finite differences in the DFT code, 5 runs (137 atoms): 707 to 972 s each on 16 vCPUs (AMD EPYC)."]}